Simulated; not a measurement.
{"formula": "BaH2", "space_group": "Pnma", "property": "orbital make-up of the electronic states", "method": {"name": "r²SCAN, with Löwdin's projections of the states", "program": "our DFT code", "known_error": "In our tests on 61 crystals, our DFT code and VASP agreed within 0.05 eV on a centre and 1 point on a share nine times in ten, but another choice of orbitals often changes a share by 10 to 60% of itself, and typically moves a centre by 0.1 eV, or by 0.3 for an early metal's d and 0.7 for a metal's p."}, "notes": ["Our DFT code projects the states on free atoms' orbitals, made orthogonal by Löwdin's method, and our own script averages over energy, so counts and shares are approximate.", "A shell's centre is the mean energy of the middle 80% of its filled states, over all its element's atoms, and its marks are the means around their 10% and 90% points. Its count includes its share of the bonds, so a formally empty shell has one too.", "Energies are from the valence-band top, and states are counted down to −12 eV, or −17 for Ba 5p. A shell may have gaps between its marks, so its centre is a mean and needn't be a level. Weight in a distant band can pull a mark far out, and the centre too.", "The shares of the highest filled and the lowest empty state are means over any states that are degenerate with them. Those within 0.3 eV can differ, since a flatter band nearby can outweigh that state.", "The rest of the states lies in shells that aren't named, such as most elements' outer s, or in no orbital, as between the atoms. Most metals' empty p shells aren't projected on, so their neighbours' counts and shares take in part of that weight.", "The empty d shell of Ba is projected on for the shares, and not for the counts.", "The d shell of Ba is wide enough to take in part of the neighbours' states, so its weight in the filled states can be too high.", "These states are calculated without spin–orbit coupling, which would split Ba 5p.", "The remaining notes are on the crystal's structure and ground state.", "The gap in r²SCAN is typically 20 to 30% too narrow, by our tests."], "caution": "The crystal's structure or ground state is in some doubt; see the notes after the results.", "structure": {"cell": {"a": 6.806, "b": 4.147, "c": 7.867}, "sites": [["Ba", "4c", 0.2394, 0.25, 0.1136], ["H", "4c", 0.3545, 0.25, 0.4292], ["H", "4c", 0.4712, 0.25, 0.8197]], "relaxed_in": "r²SCAN", "starting_structure": "a measured one from the Crystallography Open Database"}, "values": {"filled_shells": {"Ba 5p": {"electrons_per_atom": 6.0, "centre_eV": -11.5, "lower_mark_eV": -11.9, "upper_mark_eV": -11.2}, "H 1s": {"electrons_per_atom": 1.7, "centre_eV": -0.9, "lower_mark_eV": -2.4, "upper_mark_eV": -0.4}}, "shares_within_0.3_eV_of_the_valence_band_top_percent": {"H 1s": 76, "Ba 5d": 18, "the rest": 7}, "shares_within_0.3_eV_of_the_conduction_band_bottom_percent": {"Ba 5d": 88, "H 1s": 2, "the rest": 10}, "shares_of_the_highest_filled_state_percent": {"H 1s": 83, "Ba 5d": 10, "the rest": 7}, "shares_of_the_lowest_empty_state_percent": {"Ba 5d": 88, "H 1s": 1, "the rest": 11}}, "ground_state": {"method": "r²SCAN", "program": "our DFT code", "energy_above_hull_meV_per_atom": 0, "magnetic_order": "none"}, "notes_on_the_results": {"notes": ["The highest energy at which Ba 5p holds most of the states is −11.17 eV, and the next band begins 8.10 eV above that.", "The remaining notes are on the crystal's structure and ground state.", "Learned potentials relaxed some other structures of this formula and put them higher, and DFT didn't calculate them, so one may still be lower."]}, "run_times": {"this_property": ["Our DFT code, r²SCAN single point with density of states, 2 runs (12 atoms, 96 k-points, 784-point k-mesh for the density of states): 14 to 15 s each on 16 vCPUs (AMD EPYC).", "Of these, the runs added for the analysis of the shells (methods run: r²SCAN) used 4.0 vCPU-minutes.", "Of these, the runs added for the analysis of the band edges (methods run: r²SCAN) used 3.7 vCPU-minutes.", "A calculation may also rest on runs that weren't added for it."]}}